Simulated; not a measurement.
{"formula": "C22H18Br2N2O8", "space_group": "C2/m", "property": "spin–orbit splittings at the band edges", "method": {"name": "r²SCAN with spin–orbit coupling", "program": "dft", "known_error": "In our tests on 11 semiconductors with no atom heavier than tellurium, r²SCAN's split-off energies were typically 5% under the measured ones (in Carrier and Wei, arXiv:cond-mat/0403409), while its gaps are usually too narrow, and its spin splittings have had only one test against measurement (Sakano et al., arXiv:1205.3005)."}, "notes": ["The bands, and so the gap, were made self-consistent with spin–orbit coupling, with no atom moved.", "The crystal has an inversion, which with time reversal keeps every level twofold, so no band's spins are split.", "Coordinates of k are in the reciprocal axes of the conventional cell.", "The remaining notes are on the crystal's structure and ground state.", "In a crystal of molecules, the gap in r²SCAN+rVV10 was typically 35 to 45% narrower than by G₀W₀ in our tests."], "structure": {"cell": {"a": 29.903, "b": 9.319, "c": 3.782, "beta": 91.31}, "sites": [["C", "4g", 0, 0.1453, 0], ["C", "4i", 0.2718, 0, 0.7893], ["C", "4i", 0.3567, 0, 0.0785], ["C", "8j", 0.036, 0.0758, 0.1655], ["C", "8j", 0.0702, 0.1768, 0.3318], ["C", "8j", 0.1641, 0.3701, 0.9952], ["C", "8j", 0.2071, 0.37, 0.1428], ["H", "4g", 0, 0.2611, 0], ["H", "4i", 0.104, 0, 0.5138], ["H", "4i", 0.4249, 0, 0.0357], ["H", "8j", 0.0912, 0.4105, 0.6087], ["H", "8j", 0.1475, 0.2696, 0.9338], ["H", "8j", 0.2235, 0.2692, 0.204], ["O", "8j", 0.0643, 0.308, 0.2952], ["O", "8j", 0.1037, 0.1271, 0.5097], ["N", "4i", 0.4018, 0, 0.231], ["Br", "4i", 0.212, 0, 0.6088]], "relaxed_in": "r²SCAN+rVV10", "starting_structure": "a measured one from the Crystallography Open Database"}, "values": {"r²SCAN_gap_without_the_coupling_eV": 2.56, "r²SCAN_gap_with_the_coupling_eV": 2.55, "valence_top_at": "zone-boundary point k = (0.5, 0.5, 0)", "conduction_bottom_at": "zone-boundary point k = (0.5, 0.5, 0)", "valence_spin_splitting_meV": 0, "valence_spin_splitting_coefficient_α_eV_Å": 0, "conduction_spin_splitting_meV": 0, "conduction_spin_splitting_coefficient_α_eV_Å": 0}, "ground_state": {"method": "r²SCAN+rVV10", "program": "dft", "energy_above_hull_meV_per_atom": 214, "magnetic_order": "none"}, "notes_on_the_results": {"notes": ["Without the coupling, neither edge is a threefold level that lies clear of the other bands, so no split-off energy is given."]}, "run_times": {"this_property": ["r²SCAN single point, 2 runs (52 atoms): 7 s (18 k-points) and 9 s (72 k-points) on 16 vCPUs.", "r²SCAN single point with band energies, 3 runs (52 atoms, 18 k-points): from 7 s (bands at 15 k-points) to 13 s (bands at 44 k-points) on 16 vCPUs (AMD EPYC), summing to 29 s.", "r²SCAN+SOC single point with band energies (52 atoms, 18 k-points, with a search for the band edges over many further k-points): 28 s on 16 vCPUs (AMD EPYC).", "Together these used 19 vCPU-minutes."]}}